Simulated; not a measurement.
{"formula": "NiSb2F12", "space_group": "P-1", "property": "surface energy and band edges", "of": {"face": "(1 1 -1)", "termination": "2 F, with 4 F at 1.18 Å beneath it as cut"}, "method": {"name": "r²SCAN+U+rVV10 (U = 2.4 eV on Ni) on a slab, with HSE06 for the band edges that are marked so", "program": "dft", "known_error": "Magnets with a gap are untested, and on ten faces of other crystals ionisation energies were on average 0.8 eV too low in r²SCAN and 0.4 eV off in HSE06, and up to 1.7 and 1.1 too low. No slab in those tests had a U."}, "notes": ["The slab was started in the crystal's magnetic order, and no other was tried at the face.", "The band edges are the crystal's own, and leave out the face's states in the gap.", "Layers, chains or molecules can stay where the learned potential left them, with forces under the limit, so the outer atoms' moves are unsure.", "The moments are sizes, for each element's outermost atoms, however deep those lie. Each is within a sphere whose radius is about 0.4 of its atom's shortest bond, so a change in that bond at the face changes the value by that alone.", "The cut parts a slightly buckled plane of atoms, and a face that ends in the whole plane can have very different values.", "The cut breaks 3.8 Ni–F (2.01 Å) bonds per nm², for the two new faces together.", "With a U, the d or f electrons at a face may have several states, and no other was sought.", "The slab is bare and stoichiometric. A learned potential (PET-OMat) chose its cut and starting positions, from which r²SCAN+U+rVV10 relaxed it, with its middle held. A reconstruction may have been missed.", "The values leave out spin–orbit coupling.", "The remaining notes are on the crystal's structure and ground state.", "In our tests on five chlorides and bromides, the gap in r²SCAN with a U was up to 1.5 eV too narrow. We have tested no fluoride, whose gap may be several eV too narrow.", "r²SCAN+U+rVV10 can choose the wrong magnetic order, or give one to a crystal that really has none."], "structure": {"cell": {"a": 4.903, "b": 5.337, "c": 8.485, "alpha": 74.49, "beta": 89.78, "gamma": 62.97}, "sites": [["Ni", "1a", 0, 0, 0], ["Sb", "2i", 0.2624, 0.511, 0.7343], ["F", "2i", -0.0019, 0.7331, 0.8727], ["F", "2i", 0.0371, 0.2588, 0.4479], ["F", "2i", 0.0665, 0.2615, 0.8018], ["F", "2i", 0.4585, 0.7454, 0.0594], ["F", "2i", 0.4545, 0.7465, 0.7143], ["F", "2i", 0.4595, 0.7462, 0.3692]], "relaxed_in": "r²SCAN+U+rVV10 (U = 2.4 eV on Ni)", "starting_structure": "a guess, made by putting other elements into another crystal's structure, and relaxing or resizing it with learned potentials", "slab": {"atoms": 150, "thickness_A": 17.9, "surface_cell": {"a": 10.72, "b": 11.17, "gamma": 61.5}}}, "values": {"surface_energy_J_per_m2": 0.36, "ionisation_energy_eV": 10.41, "electron_affinity_eV": 5.57, "ionisation_energy_hse06_eV": 11.07, "electron_affinity_hse06_eV": 5.23, "gap_at_face_eV": 4.68, "empty_surface_states_below_conduction_bottom_eV": 0.16, "tensile_surface_stress_averaged_over_directions_N_per_m": 0.3, "outer_atoms_move_out_from_slab_middle_A": {"F": 0.07}, "moment_within_spheres_of_topmost_atoms_μB": {"Ni": 1.74}, "their_moment_within_spheres_in_the_crystal_μB": {"Ni": 1.77}}, "ground_state": {"method": "r²SCAN+U+rVV10", "program": "dft", "energy_above_hull_meV_per_atom": 0, "magnetic_order": "antiferromagnetic"}, "run_times": {"this_property": ["The learned potential PET-OMat, first guess at the structure, which DFT may not use (30 atoms): 15 s on 4 vCPUs (AMD EPYC).", "The learned potential PET-OMat, screening and relaxations of candidate slabs, 4 runs: from 1.7 min (at most 96 atoms, 1 face) to 9.0 min (at most 96 atoms, 11 faces) on 16 vCPUs (Intel Xeon), summing to 19 min.", "r²SCAN+U+rVV10 relaxation in a fixed cell, 6 runs (spin-polarised, cell with vacuum): from 45 s (90 atoms, 8 k-points, 3 steps) to 4.4 min (150 atoms, 4 k-points, 6 steps) on 16 vCPUs, summing to 14 min.", "r²SCAN+U+rVV10 single point, 12 runs (spin-polarised): from 10 s (30 atoms, 28 k-points) to 3.1 min (90 atoms, 15 k-points, cell with vacuum) on 16 vCPUs, summing to 14 min.", "r²SCAN+U+rVV10 single point with band energies, 5 runs (spin-polarised): from 14 s (30 atoms, 24 k-points, bands at 1 k-point) to 11 min (150 atoms, 4 k-points, bands at 14 k-points, cell with vacuum) on 16 vCPUs, summing to 21 min.", "HSE06 single point with band energies (30 atoms, 16 k-points, bands at 3 k-points, spin-polarised): 73 s on 16 vCPUs (AMD EPYC).", "HSE06 single point, 3 runs (spin-polarised, cell with vacuum): from 3.4 min (60 atoms, 6 k-points) to 11 min (90 atoms, 4 k-points) on 16 vCPUs, summing to 20 min.", "Together these used 24 vCPU-hours.", "These runs were for 3 cuts of its faces together."]}}